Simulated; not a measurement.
{"formula": "ScFe6Ge4", "space_group": "R-3m", "property": "surface energy and work function", "of": {"face": "(0 0 0 1)", "termination": "Ge, with 3 Fe at 0.54 Å beneath it as cut"}, "method": {"name": "r²SCAN on a slab", "program": "dft", "known_error": "In our r²SCAN tests on four faces of Fe and Ni, work functions were 0.25 to 1.0 eV too low, and Fe's mean surface energy matched measurement; other magnets' are untested."}, "notes": ["The slab was started in the crystal's magnetic order, and no other was tried at the face.", "The surface stress is rough: in our test on one face of a metal, it went from 0.8 to 1.9 N/m with the mesh and the thickness.", "The moments are sizes, for each element's outermost atoms, however deep those lie. Each is within a sphere whose radius is about 0.4 of its atom's shortest bond, so a change in that bond at the face changes the value by that alone.", "The cut breaks 26.7 Fe–Fe (2.90 Å) and 26.7 Fe–Ge (2.49 Å) bonds per nm², for the two new faces together.", "The slab is bare and stoichiometric. A learned potential (PET-OMat) chose its cut and starting positions, from which r²SCAN relaxed it. A reconstruction may have been missed, and no other thickness was tried.", "The remaining notes are on the crystal's structure and ground state.", "r²SCAN can give a metal moments that are too large, or that the real one lacks, and can choose the wrong order."], "values": {"surface_energy_J_per_m2": 1.57, "work_function_eV": 4.94, "tensile_surface_stress_averaged_over_directions_N_per_m": 3.6, "outer_atoms_move_out_from_slab_middle_A": {"Ge": 0.18}, "moment_within_spheres_of_topmost_atoms_μB": {"Fe": 2.89}, "their_moment_within_spheres_in_the_crystal_μB": {"Fe": 2.71}}, "structure": {"cell": {"a": 5.095, "c": 19.977}, "sites": [["Sc", "3a", 0, 0, 0], ["Fe", "18h", 0.1623, 0.8377, 0.4368], ["Ge", "6c", 0, 0, 0.1306], ["Ge", "6c", 0, 0, 0.3329]], "relaxed_in": "r²SCAN", "starting_structure": "a calculated one from the Materials Cloud three-dimensional crystals database, as copied in the data set Massive Atomic Diversity", "slab": {"atoms": 22, "thickness_A": 13.3, "surface_cell": {"a": 5.09, "b": 5.09, "gamma": 120.0}}}, "ground_state": {"method": "r²SCAN", "program": "dft", "energy_above_hull_meV_per_atom": 0, "magnetic_order": "antiferromagnetic"}, "notes_on_the_results": {"notes": ["Another cut of this face gives 1.57 J/m²."]}, "run_times": {"this_property": ["The learned potential PET-OMat, first guess at the structure, which DFT may not use (22 atoms): 9 s on 4 vCPUs (Intel Xeon).", "The learned potential PET-OMat, screening and relaxations of candidate slabs, 3 runs (at most 96 atoms): from 40 s (1 face) to 2.0 min (7 faces) on 16 vCPUs (AMD EPYC), summing to 4.2 min.", "r²SCAN relaxation in a fixed cell, 5 runs (spin-polarised, cell with vacuum): from 25 s (22 atoms, 64 k-points, 4 steps) to 6.4 min (66 atoms, 24 k-points, 6 steps) on 16 vCPUs (AMD EPYC), summing to 19 min.", "r²SCAN single point, 9 runs (spin-polarised): from 34 s (22 atoms, 121 k-points, cell with vacuum) to 6.1 min (44 atoms, 385 k-points) on 16 vCPUs (AMD EPYC), summing to 27 min.", "Together these used 13 vCPU-hours.", "These runs were for 5 cuts of its faces together."]}}